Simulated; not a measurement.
{"series": "Core levels after adsorption of MgCp2 on hydroxylated crystalline oxides", "what_changes": "the oxide", "about": "These values are gathered from the members' own records, and the series may have further members that aren't given here. A pair of members is compared in the methods that have both. The methods disagree on it if two put it in opposite orders, each by more than any stated margin, and it's otherwise too close to tell if one is within that margin. Signs are counted likewise. A percentage is null where the mean size is within the margin. Agreement between methods doesn't show that they're right.", "quantities": [{"quantity": "Mg 2p3/2 binding energy from the clean face's vacuum level, in eV", "methods_and_checks": ["Plane-wave PAW DFT in VASP 6.6.1, as the difference of total energies with and without a core hole, corrected on a surface for the hole's periodic images. Each functional takes the same structure, which r²SCAN+rVV10 in our DFT code relaxed, mostly from a learned potential's proposal. Each element's binding energies are tied to one measured line, so the functionals' agreement on their size shows little, and it's their changes between members that test them. The runs have a frozen core, and on our test molecules r²SCAN's 2p shifts of Al, Si, P and S were on average 6 to 7% larger than all-electron PySCF's, by up to 0.6 eV, and some metals' were off by as large a share or more. A small shift whose initial- and final-state parts nearly cancel can be off by a larger one. A member with unlike atoms of an element gives the sort that its note names. Unless the quantity names an element, that atom can be of another element from one member to the next, as the one that binds comes first. Outside metals each face has its own zero, its vacuum level, so a change of binding energy between faces includes that of their potentials, and spectra wouldn't show it as it stands. Members can differ in their site and coverage, and their own records have the known errors."], "members": [{"member": "hydroxylated α-Al₂O₃(0001), with 15.3 bridging OH per nm²", "note": "2p3/2 of Mg in MgCp2, bonded to 3 C, and to 3 O of the surface; its own record has a doubt; its sort is unchecked against measurements", "r²SCAN": 53.83, "HSE06": 53.9, "PBEsol": 53.64}, {"member": "α-cristobalite SiO₂(101) with 4.9 single silanols per nm²", "note": "2p3/2 of Mg in MgCp2, bonded to 7 C, and to O of the surface; its own record has a doubt; its sort is unchecked against measurements", "r²SCAN": 56.4, "HSE06": 56.45, "PBEsol": 56.21}, {"member": "hydroxylated monoclinic ZrO₂(-111), with 4.5 bridging OH per nm²", "note": "2p3/2 of Mg in MgCp2, bonded to 5 C, and to 2 O of the surface; its own record has a doubt; its sort is unchecked against measurements", "r²SCAN": 54.86, "HSE06": 54.91, "PBEsol": 54.65}, {"member": "hydroxylated monoclinic HfO₂(-111), with 2.3 terminal OH and 2.3 bridging OH per nm²", "note": "2p3/2 of Mg in MgCp2, bonded to 6 C, and to 2 O of the surface; its own record has a doubt; its sort is unchecked against measurements", "r²SCAN": 55.4, "HSE06": 55.46, "PBEsol": 55.17}], "agreement": {"all methods": {"on_each_member's_sign": {"agree": 4, "disagree": 0}, "on_each_pair's_order": {"agree": 6, "disagree": 0}}, "HSE06 against r²SCAN": {"on_each_member's_sign": {"agree": 4, "disagree": 0}, "on_each_pair's_order": {"agree": 6, "disagree": 0}, "mean_difference": 0.0575, "mean_absolute_difference_in_changes_between_members_as_percent_of_their_mean_size": 0.8}, "PBEsol against r²SCAN": {"on_each_member's_sign": {"agree": 4, "disagree": 0}, "on_each_pair's_order": {"agree": 6, "disagree": 0}, "mean_difference": -0.205, "mean_absolute_difference_as_percent_of_the_mean_size": 0.4, "mean_absolute_difference_in_changes_between_members_as_percent_of_their_mean_size": 1.7}}}, {"quantity": "shift from free MgCp2's Mg bonded to 10 C, in eV", "methods_and_checks": ["Plane-wave PAW DFT in VASP 6.6.1, as the difference of total energies with and without a core hole, corrected on a surface for the hole's periodic images. Each functional takes the same structure, which r²SCAN+rVV10 in our DFT code relaxed, mostly from a learned potential's proposal. Each element's binding energies are tied to one measured line, so the functionals' agreement on their size shows little, and it's their changes between members that test them. The runs have a frozen core, and on our test molecules r²SCAN's 2p shifts of Al, Si, P and S were on average 6 to 7% larger than all-electron PySCF's, by up to 0.6 eV, and some metals' were off by as large a share or more. A small shift whose initial- and final-state parts nearly cancel can be off by a larger one. A member with unlike atoms of an element gives the sort that its note names. Unless the quantity names an element, that atom can be of another element from one member to the next, as the one that binds comes first. Outside metals each face has its own zero, its vacuum level, so a change of binding energy between faces includes that of their potentials, and spectra wouldn't show it as it stands. Members can differ in their site and coverage, and their own records have the known errors."], "members": [{"member": "hydroxylated α-Al₂O₃(0001), with 15.3 bridging OH per nm²", "note": "2p3/2 of Mg in MgCp2, bonded to 3 C, and to 3 O of the surface; counted from free MgCp2's Mg bonded to 10 C; its own record has a doubt; its sort is unchecked against measurements", "r²SCAN": -2.84, "HSE06": -2.77, "PBEsol": -2.86}, {"member": "α-cristobalite SiO₂(101) with 4.9 single silanols per nm²", "note": "2p3/2 of Mg in MgCp2, bonded to 7 C, and to O of the surface; counted from free MgCp2's Mg bonded to 10 C; its own record has a doubt; its sort is unchecked against measurements", "r²SCAN": -0.26, "HSE06": -0.21, "PBEsol": -0.29}, {"member": "hydroxylated monoclinic ZrO₂(-111), with 4.5 bridging OH per nm²", "note": "2p3/2 of Mg in MgCp2, bonded to 5 C, and to 2 O of the surface; counted from free MgCp2's Mg bonded to 10 C; its own record has a doubt; its sort is unchecked against measurements", "r²SCAN": -1.8, "HSE06": -1.75, "PBEsol": -1.85}, {"member": "hydroxylated monoclinic HfO₂(-111), with 2.3 terminal OH and 2.3 bridging OH per nm²", "note": "2p3/2 of Mg in MgCp2, bonded to 6 C, and to 2 O of the surface; counted from free MgCp2's Mg bonded to 10 C; its own record has a doubt; its sort is unchecked against measurements", "r²SCAN": -1.26, "HSE06": -1.2, "PBEsol": -1.33}], "agreement": {"all methods": {"on_each_member's_sign": {"agree": 4, "disagree": 0}, "on_each_pair's_order": {"agree": 6, "disagree": 0}}, "HSE06 against r²SCAN": {"on_each_member's_sign": {"agree": 4, "disagree": 0}, "on_each_pair's_order": {"agree": 6, "disagree": 0}, "mean_difference": 0.0575, "mean_absolute_difference_as_percent_of_the_mean_size": 3.7, "mean_absolute_difference_in_changes_between_members_as_percent_of_their_mean_size": 0.8}, "PBEsol against r²SCAN": {"on_each_member's_sign": {"agree": 4, "disagree": 0}, "on_each_pair's_order": {"agree": 6, "disagree": 0}, "mean_difference": -0.0425, "mean_absolute_difference_as_percent_of_the_mean_size": 2.8, "mean_absolute_difference_in_changes_between_members_as_percent_of_their_mean_size": 2.1}}}, {"quantity": "C 1s binding energy from the clean face's vacuum level, in eV", "methods_and_checks": ["Plane-wave PAW DFT in VASP 6.6.1, as the difference of total energies with and without a core hole, corrected on a surface for the hole's periodic images. Each functional takes the same structure, which r²SCAN+rVV10 in our DFT code relaxed, mostly from a learned potential's proposal. Each element's binding energies are tied to one measured line, so the functionals' agreement on their size shows little, and it's their changes between members that test them. The runs have a frozen core, and on our test molecules r²SCAN's 2p shifts of Al, Si, P and S were on average 6 to 7% larger than all-electron PySCF's, by up to 0.6 eV, and some metals' were off by as large a share or more. A small shift whose initial- and final-state parts nearly cancel can be off by a larger one. A member with unlike atoms of an element gives the sort that its note names. Unless the quantity names an element, that atom can be of another element from one member to the next, as the one that binds comes first. Outside metals each face has its own zero, its vacuum level, so a change of binding energy between faces includes that of their potentials, and spectra wouldn't show it as it stands. Members can differ in their site and coverage, and their own records have the known errors."], "members": [{"member": "hydroxylated α-Al₂O₃(0001), with 15.3 bridging OH per nm²", "note": "1s of C in MgCp2, bonded to H, 2 C and Mg; its own record has a doubt; its sort is unchecked against measurements", "r²SCAN": 286.79, "HSE06": 286.8, "PBEsol": 286.94}, {"member": "α-cristobalite SiO₂(101) with 4.9 single silanols per nm²", "note": "1s of C in MgCp2, bonded to H, 2 C and Mg; its own record has a doubt; its sort is unchecked against measurements", "r²SCAN": 289.49, "HSE06": 289.52, "PBEsol": 289.55}, {"member": "hydroxylated monoclinic ZrO₂(-111), with 4.5 bridging OH per nm²", "note": "1s of C in MgCp2, bonded to H and 2 C, and to Zr of the surface; its own record has a doubt; its sort is unchecked against measurements", "r²SCAN": 288.01, "HSE06": 288.04, "PBEsol": 288.14}, {"member": "hydroxylated monoclinic HfO₂(-111), with 2.3 terminal OH and 2.3 bridging OH per nm²", "note": "1s of C in MgCp2, bonded to H, 2 C and Mg, and to Hf of the surface; its own record has a doubt; its sort is unchecked against measurements", "r²SCAN": 288.47, "HSE06": 288.51, "PBEsol": 288.57}], "agreement": {"all methods": {"on_each_member's_sign": {"agree": 4, "disagree": 0}, "on_each_pair's_order": {"agree": 6, "disagree": 0}}, "HSE06 against r²SCAN": {"on_each_member's_sign": {"agree": 4, "disagree": 0}, "on_each_pair's_order": {"agree": 6, "disagree": 0}, "mean_difference": 0.0275, "mean_absolute_difference_as_percent_of_the_mean_size": 0.0, "mean_absolute_difference_in_changes_between_members_as_percent_of_their_mean_size": 1.1}, "PBEsol against r²SCAN": {"on_each_member's_sign": {"agree": 4, "disagree": 0}, "on_each_pair's_order": {"agree": 6, "disagree": 0}, "mean_difference": 0.11, "mean_absolute_difference_as_percent_of_the_mean_size": 0.0, "mean_absolute_difference_in_changes_between_members_as_percent_of_their_mean_size": 3.5}}}, {"quantity": "shift from free MgCp2's C bonded to H, 2 C and Mg, in eV", "methods_and_checks": ["Plane-wave PAW DFT in VASP 6.6.1, as the difference of total energies with and without a core hole, corrected on a surface for the hole's periodic images. Each functional takes the same structure, which r²SCAN+rVV10 in our DFT code relaxed, mostly from a learned potential's proposal. Each element's binding energies are tied to one measured line, so the functionals' agreement on their size shows little, and it's their changes between members that test them. The runs have a frozen core, and on our test molecules r²SCAN's 2p shifts of Al, Si, P and S were on average 6 to 7% larger than all-electron PySCF's, by up to 0.6 eV, and some metals' were off by as large a share or more. A small shift whose initial- and final-state parts nearly cancel can be off by a larger one. A member with unlike atoms of an element gives the sort that its note names. Unless the quantity names an element, that atom can be of another element from one member to the next, as the one that binds comes first. Outside metals each face has its own zero, its vacuum level, so a change of binding energy between faces includes that of their potentials, and spectra wouldn't show it as it stands. Members can differ in their site and coverage, and their own records have the known errors."], "members": [{"member": "hydroxylated α-Al₂O₃(0001), with 15.3 bridging OH per nm²", "note": "1s of C in MgCp2, bonded to H, 2 C and Mg; counted from free MgCp2's C bonded to H, 2 C and Mg; its own record has a doubt; its sort is unchecked against measurements", "r²SCAN": -3.18, "HSE06": -3.21, "PBEsol": -3.14}, {"member": "α-cristobalite SiO₂(101) with 4.9 single silanols per nm²", "note": "1s of C in MgCp2, bonded to H, 2 C and Mg; counted from free MgCp2's C bonded to H, 2 C and Mg; its own record has a doubt; its sort is unchecked against measurements", "r²SCAN": -0.48, "HSE06": -0.49, "PBEsol": -0.53}, {"member": "hydroxylated monoclinic ZrO₂(-111), with 4.5 bridging OH per nm²", "note": "1s of C in MgCp2, bonded to H and 2 C, and to Zr of the surface; counted from free MgCp2's C bonded to H, 2 C and Mg; its own record has a doubt; its sort is unchecked against measurements", "r²SCAN": -1.96, "HSE06": -1.97, "PBEsol": -1.94}, {"member": "hydroxylated monoclinic HfO₂(-111), with 2.3 terminal OH and 2.3 bridging OH per nm²", "note": "1s of C in MgCp2, bonded to H, 2 C and Mg, and to Hf of the surface; counted from free MgCp2's C bonded to H, 2 C and Mg; its own record has a doubt; its sort is unchecked against measurements", "r²SCAN": -1.5, "HSE06": -1.5, "PBEsol": -1.51}], "agreement": {"all methods": {"on_each_member's_sign": {"agree": 4, "disagree": 0}, "on_each_pair's_order": {"agree": 6, "disagree": 0}}, "HSE06 against r²SCAN": {"on_each_member's_sign": {"agree": 4, "disagree": 0}, "on_each_pair's_order": {"agree": 6, "disagree": 0}, "mean_difference": -0.0125, "mean_absolute_difference_as_percent_of_the_mean_size": 0.7, "mean_absolute_difference_in_changes_between_members_as_percent_of_their_mean_size": 1.1}, "PBEsol against r²SCAN": {"on_each_member's_sign": {"agree": 4, "disagree": 0}, "on_each_pair's_order": {"agree": 6, "disagree": 0}, "mean_difference": 0.0, "mean_absolute_difference_as_percent_of_the_mean_size": 1.7, "mean_absolute_difference_in_changes_between_members_as_percent_of_their_mean_size": 3.5}}}, {"quantity": "shift from the substrate's own line, of a surface atom that the species has changed, in eV", "methods_and_checks": ["Plane-wave PAW DFT in VASP 6.6.1, as the difference of total energies with and without a core hole, corrected on a surface for the hole's periodic images. Each functional takes the same structure, which r²SCAN+rVV10 in our DFT code relaxed, mostly from a learned potential's proposal. Each element's binding energies are tied to one measured line, so the functionals' agreement on their size shows little, and it's their changes between members that test them. The runs have a frozen core, and on our test molecules r²SCAN's 2p shifts of Al, Si, P and S were on average 6 to 7% larger than all-electron PySCF's, by up to 0.6 eV, and some metals' were off by as large a share or more. A small shift whose initial- and final-state parts nearly cancel can be off by a larger one. A member with unlike atoms of an element gives the sort that its note names. Unless the quantity names an element, that atom can be of another element from one member to the next, as the one that binds comes first. Outside metals each face has its own zero, its vacuum level, so a change of binding energy between faces includes that of their potentials, and spectra wouldn't show it as it stands. Members can differ in their site and coverage, and their own records have the known errors."], "members": [{"member": "hydroxylated α-Al₂O₃(0001), with 15.3 bridging OH per nm²", "note": "1s of surface O bonded to H and 2 Al, and to Mg of the species; its own record has a doubt; its sort is unchecked against measurements", "r²SCAN": 1.59, "HSE06": 1.59, "PBEsol": 1.45}, {"member": "α-cristobalite SiO₂(101) with 4.9 single silanols per nm²", "note": "1s of surface O bonded to H and Si, and to Mg of the species; its own record has a doubt; its sort is unchecked against measurements", "r²SCAN": 0.88, "HSE06": 0.87, "PBEsol": 0.84}, {"member": "hydroxylated monoclinic ZrO₂(-111), with 4.5 bridging OH per nm²", "note": "3d5/2 of surface Zr bonded to 6 O, and to C of the species; its own record has a doubt; its sort is unchecked against measurements. Its energy was slow to settle, probably as electrons drifted into a level that the hole pulls down, so every functional's value may include some or all of that transfer.", "HSE06": 0.11, "PBEsol": 0.11}, {"member": "hydroxylated monoclinic HfO₂(-111), with 2.3 terminal OH and 2.3 bridging OH per nm²", "note": "4f7/2 of surface Hf bonded to 6 O, and to C of the species; its own record has a doubt; its sort is unchecked against measurements", "r²SCAN": 0.0, "HSE06": 0.01, "PBEsol": 0.02}]}]}